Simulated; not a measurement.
{"formula": "TbAuIn", "space_group": "P-62m", "property": "Bader charges", "method": {"name": "r²SCAN, with Bader's analysis of the density", "program": "our DFT code", "known_error": "In our tests on ten compounds of lanthanides with 4f in the core, our DFT code's charge on the lanthanide was 0.03 to 0.08 e higher than VASP's, and no other element's differed by more."}, "notes": ["Sites are numbered by element in the order of the structure's list, and are given only where an element's atoms differ by 0.05 e or more.", "A Bader charge is not an oxidation state: in a salt it's usually smaller, and in an alloy it also counts how the atoms share the space.", "Our own script averages the atoms' charges, and gives any maximum of the density on a bond between two like atoms of a non-metal or metalloid to those atoms.", "Electrons between the atoms, as in an electride, count as an atom's unless the density has a maximum there.", "The values leave out spin–orbit coupling.", "The remaining notes are on the crystal's structure and ground state.", "Tb is calculated as trivalent, with its 4f electrons held in the core, so their moment and levels are left out. Its PAW file is pslibrary's, regenerated with an added f projector that was set by agreement with VASP.", "The ground state's values with spin–orbit coupling are our DFT code's without it, plus the changes that VASP finds in r²SCAN, since our DFT code can't add it with our PAW files that hold 4f electrons in the core."], "caution": "The crystal's structure or ground state is in some doubt; see the notes after the results.", "structure": {"cell": {"a": 7.758, "c": 3.938}, "sites": [["Tb", "3f", 0.4038, 0, 0], ["Au", "1a", 0, 0, 0], ["Au", "2d", "1/3", "2/3", 0.5], ["In", "3g", 0.7386, 0, 0.5]], "relaxed_in": "r²SCAN", "starting_structure": "a measured one from the Crystallography Open Database"}, "values": {"mean_charges_e": {"Tb": 1.62, "Au": -1.61, "In": -0.01}, "charges_of_unlike_sites_e": {"Au1": -1.42, "Au2": -1.7}, "mean_basin_volumes_Å3": {"Tb": 17.7, "Au": 28.0, "In": 22.8}}, "ground_state": {"method": "r²SCAN", "program": "our DFT code", "energy_above_hull_meV_per_atom": 0, "magnetic_order_without_4f_moments": "none"}, "notes_on_the_results": {"notes": ["The remaining notes are on the crystal's structure and ground state.", "Learned potentials relaxed some other structures of this formula and put them higher, and DFT didn't calculate them, so one may still be lower."]}, "run_times": {"this_property": ["Our DFT code, r²SCAN single point with Bader charges (9 atoms, 637 k-points): 48 s on 4 vCPUs (AMD EPYC)."]}}